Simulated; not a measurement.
{"formula": "NH4AgMoS4", "space_group": "I-4", "property": "refractive index and optical absorption", "method": {"name": "r²SCAN+rVV10 by independent particles, moved to HSE06's gap, without excitons, local fields, phonons or spin–orbit coupling", "program": "dft", "known_error": "In our tests on 54 crystals with direct gaps over 1.2 eV, it missed the refractive index measured below the gap by 3% on average, while Abbe numbers were about a quarter too high, and absorption near the edge was often only half the measured."}, "notes": ["Local fields would lower the index and the absorption most for light polarised perpendicular to its chains.", "The onsets share the error of HSE06's gap. In our tests on nine compounds of Cu with an early transition metal, HSE06 was usually too wide, by 0.3 eV on average, and in two such oxides of Ag it was within 0.25.", "Coordinates of k are in the reciprocal axes of the conventional cell.", "The remaining notes are on the crystal's structure and ground state.", "r²SCAN+rVV10 puts Cu's and Ag's filled d levels too high, so such a compound's gap is typically 0.6 to 1.1 eV too narrow, and can close."], "values": {"refractive_index_at_long_wavelengths": 2.57, "electronic_permittivity": 6.6, "refractive_index_at_589_nm": 3.1, "refractive_index_at_589_nm_by_polarisation": {"across c": 3.11, "along c": 3.09}, "birefringence_at_long_wavelengths": 0.08, "birefringence_at_589_nm": 0.019, "abbe_number": null, "onset_of_direct_absorption_at_1_per_μm_eV": 2.34, "onset_above_band_gap_eV": 0.32, "onset_of_direct_absorption_at_10_per_μm_eV": 2.37, "direct_absorption_at_589_nm_per_μm": 0, "efficiency_of_an_ideal_solar_cell_0.5_μm_thick_by_direct_absorption_percent": 13.1}, "structure": {"cell": {"a": 7.889, "c": 5.778}, "sites": [["Ag", "2a", 0, 0, 0], ["Mo", "2b", 0, 0, 0.5], ["N", "2c", 0, 0.5, 0.25], ["H", "8g", 0.0444, 0.4022, 0.3506], ["S", "8g", 0.121, 0.7976, 0.7069]], "relaxed_in": "r²SCAN+rVV10", "starting_structure": "a calculated one from the Materials Project"}, "ground_state": {"method": "r²SCAN+rVV10", "program": "dft", "energy_above_hull_meV_per_atom": 56, "magnetic_order": "none"}, "notes_on_the_results": {"notes": ["Every transition is moved up by 0.62 eV, which makes the least direct gap 2.34 eV, as in HSE06. The band gap in HSE06 is 2.02 eV, and without phonons nothing is absorbed between the two.", "The transition across r²SCAN+rVV10's least direct gap, at a point near k = (0.01, 0.02, 0.67), is weak: its Kane energy 2|p|²/m is 0.92 eV, as a mean over polarisations (1.4 across c and 0.00 along c). That is summed over the 2 transitions within about 0.03 eV of the lowest. The first transition at that point whose mean Kane energy is 1 eV or more lies 1.64 eV higher. But absorption is strong just above that gap, so the transition across the least direct gap doesn't describe the edge.", "Up to 9 eV, the mean ε₂, smoothed, has peaks of 7.9 at 2.6 eV, 8.4 at 4.2 eV, 5.5 at 4.9 eV and 6.5 at 6.1 eV.", "The mean index rises by 0.3110 from 656 to 486 nm, for an Abbe number of 6.8, which doesn't count, since the crystal absorbs at or near those wavelengths.", "Sunlight (AM1.5G) offers 14.0 mA/cm² above the band gap of 2.02 eV, of which a film 500 nm thick on a mirror, with no reflection at its front, absorbs 8.3 by direct transitions. With only the radiative loss of a perfect absorber with that gap, a film's efficiency would be 13.1%. With so indirect a gap a real film also absorbs with a phonon's help, as silicon does, and could be far more efficient."]}, "run_times": {"this_property": ["HSE06 single point with band energies (11 atoms, 5×5×5 k-mesh, bands at 6 k-points): 31 s on 16 vCPUs (AMD EPYC).", "r²SCAN+rVV10 single point with independent-particle optics, 2 runs (11 atoms, 96 k-points): 32 s (1 k-point for the optics, 22 empty bands) and 2.2 min (43 empty bands) on 4 vCPUs (AMD EPYC).", "Together these used 19 vCPU-minutes."]}}